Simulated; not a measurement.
{"formula": "Sr2Au3Zn2", "space_group": "Cmcm", "property": "orbital make-up of the electronic states", "method": {"name": "r²SCAN, with Löwdin's projections of the states", "program": "our DFT code", "known_error": "In our tests on 61 crystals, our DFT code and VASP agreed within 0.05 eV on a centre and 1 point on a share nine times in ten, but another choice of orbitals often changes a share by 10 to 60% of itself, and typically moves a centre by 0.1 eV, or by 0.3 for an early metal's d and 0.7 for a metal's p."}, "notes": ["Our DFT code projects the states on free atoms' orbitals, made orthogonal by Löwdin's method, and our own script averages over energy, so counts and shares are approximate.", "A shell's centre is the mean energy of the middle 80% of its filled states, over all its element's atoms, and its marks are the means around their 10% and 90% points. Its count includes its share of the bonds, so a formally empty shell has one too.", "In our tests against measurement (in arXiv:1505.05245 and arXiv:2007.11150), r²SCAN put the d states of Zn and Cd 1.6 to 3.2 eV too high.", "Energies are from the Fermi level, and states are counted down to −12 eV, or −17 for Zn 3d. A shell may have gaps between its marks, so its centre is a mean and needn't be a level. Weight in a distant band can pull a mark far out, and the centre too.", "Densities of states are of both spins, and are converged to about 5%, except beside narrow peaks and in dips. Those at the Fermi level are averaged over about 0.1 eV, so beside a steep edge they take in its tail.", "The empty d shell of Sr is projected on for the shares, and not for the counts.", "The d shell of Sr is wide enough to take in part of the neighbours' states, so its weight at the Fermi level can be too high.", "These states are calculated without spin–orbit coupling, which would split Au 5d."], "caution": "Some of these results are doubtful; see the notes after them.", "values": {"filled_shells": {"Au 5d": {"electrons_per_atom": 9.8, "centre_eV": -4.78, "lower_mark_eV": -5.8, "upper_mark_eV": -3.8}, "Zn 3d": {"electrons_per_atom": 10.0, "centre_eV": -7.44, "lower_mark_eV": -7.7, "upper_mark_eV": -6.9}}, "states_at_the_fermi_level_per_eV_per_atom": 0.39, "mean_states_per_eV_per_atom_in_ranges_from_the_fermi_level": {"−1.5 to 0 eV": 0.29, "−0.3 to 0 eV": 0.41, "0 to 0.3 eV": 0.41, "0 to 1.5 eV": 0.49}, "shares_at_the_fermi_level_percent": {"Sr 4d": 34, "Au 5d": 5, "the rest": 60}, "states_at_the_fermi_level_per_eV_per_atom_of_its_element": {"Sr 4d": 0.46, "Au 5d": 0.049, "Zn 3d": 0.005}}, "structure": {"cell": {"a": 4.346, "b": 19.672, "c": 7.586}, "sites": [["Sr", "4c", 0, 0.0578, 0.25], ["Sr", "4c", 0, 0.8422, 0.25], ["Au", "4c", 0, 0.2238, 0.25], ["Au", "8f", 0, 0.4337, 0.0589], ["Zn", "8f", 0, 0.3071, 0.5614]], "relaxed_in": "r²SCAN", "starting_structure": "a calculated one from the Alexandria database"}, "ground_state": {"method": "r²SCAN", "program": "our DFT code", "energy_above_hull_meV_per_atom": 2, "magnetic_order": "none"}, "notes_on_the_results": {"notes": ["Within 1.5 eV of the Fermi level the density of states, per eV and atom and averaged over about 0.1 eV, is highest (0.68) at the upper end of that range. Within 1.5 eV of the Fermi level it is lowest (0.21) at −1.30 eV.", "The rest of the states lies in shells that aren't named, such as most elements' outer s, or in no orbital, as between the atoms. At the Fermi level it is so large that the named shells are a poor description. Most metals' empty p shells aren't projected on, so their neighbours' counts and shares take in part of that weight."]}, "run_times": {"this_property": ["Our DFT code, r²SCAN single point with density of states, 2 runs (14 atoms, 405 k-points, 2,304-point k-mesh for the density of states): 79 to 92 s each on 16 vCPUs (AMD EPYC).", "Of these, the runs added for the analysis of the shells (methods run: r²SCAN) used 21 vCPU-minutes.", "Of these, the runs added for the analysis of the Fermi level (methods run: r²SCAN) used 25 vCPU-minutes.", "A calculation may also rest on runs that weren't added for it."]}}